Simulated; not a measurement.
{"formula": "Cu2FeInTe4", "space_group": "I-4", "property": "band gap", "method": {"name": "HSE06, without phonons or spin–orbit coupling", "program": "dft", "known_error": "In our tests on 44 magnetic insulators of 3d metals, HSE06 missed the measured gap, mostly an edge of absorption, by 0.7 eV on average, and was usually too wide."}, "notes": ["Whether the gap is direct is judged in the zone of the magnetic cell, which is twice as large as the crystal's primitive cell and folds its bands.", "Spin–orbit coupling, which is left out, may narrow this gap.", "In our tests on 257 tellurides, it took 0.2 eV off the gap in the median, and up to 0.6.", "HSE06 can open a false gap in a magnetic chalcogenide, pnictide or intermetallic compound of V, Cr, Fe, Co or Ni that is really a metal, or make a real gap far too wide: in one of our tests three times the measured one.", "HSE06 with spin–orbit coupling isn't set up here for magnets.", "The remaining notes are on the crystal's structure and ground state.", "r²SCAN+rVV10 can choose the wrong magnetic order, or give one to a crystal that really has none."], "caution": "The crystal's structure or ground state is in some doubt; see the notes after the results.", "structure": {"cell": {"a": 6.065, "c": 12.129}, "sites": [["Cu", "2a", 0, 0, 0], ["Cu", "2c", 0, 0.5, 0.25], ["Fe", "2b", 0, 0, 0.5], ["In", "2d", 0, 0.5, 0.75], ["Te", "8g", 0.2345, 0.2702, 0.382]], "relaxed_in": "r²SCAN+rVV10", "starting_structure": "a calculated one from the Alexandria database"}, "values": {"band_gap_eV": 0.62, "gap_type": "indirect", "least_direct_gap_eV": 0.87, "band_gap_with_spin_orbit_eV": null}, "ground_state": {"method": "r²SCAN+rVV10", "program": "dft", "energy_above_hull_meV_per_atom": 56, "band_gap_eV": 0.07, "band_gap_with_spin_orbit_eV": 0.0, "magnetic_order": "antiferromagnetic"}, "notes_on_the_results": {"notes": ["The remaining notes are on the crystal's structure and ground state.", "Calculated moments can open a gap as narrow as this crystal's in one that is really a metal, as r²SCAN's do in TaSe₂, though a real gap may also be wider."]}, "run_times": {"this_property": ["HSE06 single point with band energies, 3 runs (16 atoms, 18 k-points, bands at 7 k-points, spin-polarised): 2.0 to 2.3 min each on 16 vCPUs (AMD EPYC), summing to 6.5 min.", "PBEsol+U single point, 2 runs (16 atoms, 6 k-points, spin-polarised): 15 to 25 s each on 4 vCPUs (AMD EPYC).", "PBEsol+U search for the lowest filling of the orbitals (16 atoms, 6 k-points, spin-polarised, light settings): 95 s on 4 vCPUs (AMD EPYC).", "Together these used 1.9 vCPU-hours."]}}